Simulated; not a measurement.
{"title": "Selective deposition: HfCp(NMe₂)₃ [(cyclopentadienyl)tris(dimethylamido)hafnium] on a layer of the inhibitor benzaldehyde on bare W(110)", "layer": {"each_molecule_binds_by": "benzaldehyde → C₇H₅O* + ½ H₂", "molecules_in_the_full_cell": 3, "molecules_per_nm2": 2.0, "note": "The layer is taken as given here, whether or not it would form and last at a process's temperature."}, "notation": "A star marks what is bound to the surface, and an inhibitor's group is written as its formula in square brackets.", "series": [{"series": "Selective deposition: HfCp(NMe₂)₃ [(cyclopentadienyl)tris(dimethylamido)hafnium] on a layer of benzaldehyde on each surface", "what_changes": "the surface"}, {"series": "Selective deposition: each precursor on a layer of benzaldehyde on bare W(110)", "what_changes": "the precursor"}, {"series": "Selective deposition: HfCp(NMe₂)₃ [(cyclopentadienyl)tris(dimethylamido)hafnium] on a layer of each inhibitor on bare W(110)", "what_changes": "the inhibitor"}], "method": {"slab": "The slab was cut from the bulk crystal, with 4 atomic layers. The lowest 2 are held at the bulk's places. Its pattern was then repeated in a wider cell. Learned potentials proposed the layer's packing. For this record DFT relaxed all but the 42 held atoms of the slab's 123 (W₈₄C₂₁H₁₅O₃), in a periodic cell of 12.94 by 12.94 Å at 118° (1.48 nm²) that is 30 Å high. Those atoms and that height are the full layer's.", "dft": "Plane-wave PAW DFT, with a cutoff of 540 eV (around which the plane waves fade out), a 2×2 mesh of k-points shifted from Γ by 0.5 and 0.5 of a step, Gaussian smearing of 0.2 eV and a dipole correction. Each gas is one molecule in a box, at the same cutoff. Structures were converged on r²SCAN+rVV10's own forces, to 0.05 eV/Å, or at worst 0.1, unless a doubt says otherwise, by our optimiser, in which a learned potential only chooses the next point. Each energy is then a single point with a search for lower electronic states, magnetic ones included. The values in optB88-vdW and rev-vdW-DF2 are such single points on r²SCAN+rVV10's structures, and not those methods' own minima or saddles.", "search": "The structures were proposed by the potential PET-MAD (PET-MAD-S 1.6, learned from r²SCAN without spin), with D3(BJ) added. For binding, the whole precursor was dropped on the layer from up to 32 starts, and the lowest were briefly annealed with the layer. A reaction's own start counts as bound too, unless the potential's way in to it has a hump that would hinder it. A lower start behind such a hump is noted, or listed as a reaction if it binds by over 1.8 eV. Each search's energies count from the lowest, in DFT, of a few forms of the layer alone, among them any lower one that it had itself made. These reactions were searched, unless a note says otherwise: the sort that is fastest on the clean face and up to two others, at the roomiest places that the layer leaves, and the likeliest of a few sorts of attack on the inhibitor. For each, the precursor was lowered into the layer from up to 32 starts, held with its bonds half made, and annealed. The lowest structures were climbed to saddles, or scanned along those bonds. Where the top was low, the precursor was also drawn back out by stages, to look for a higher point on its way in. DFT then converged the best path's top and its products, but didn't follow the path between them. A saddle has a negative curvature in DFT along the reacting bonds, and may have soft unstable motions besides. Where none was reached, the top is a structure that springs held, without the springs' energy, which can lie above or below the true saddle. Where the way in has a top too, the values are for the one whose free energy at 500 K is estimated to be higher, and each rate takes whichever is higher by its own method and temperature. A second learned potential also annealed some of the best structures, and its structure is used where DFT found that clearly lower. A lower pose or path, or another reaction altogether, may exist.", "states": "All of these are r²SCAN+rVV10's, unless a key names another method. An atom's number is its place in the cell, and a bonded neighbour is any atom within about 1.3 times the sum of the covalent radii, which at a saddle can be a mere contact. Energies count from the surface before the step, with any arriving gas far away. The dipole is the whole cell's, and is positive where its positive end is on top. The room above a site is the mean distance to the inhibitors' nearest heavy atom from points 1.5, 3 and 4.5 Å above it, each counted up to 6 Å. Positions are those of the precursor and the atoms that hold it, with the vacuum along +z.", "rates": "Rates are by transition-state theory, from each named method's energies on r²SCAN+rVV10's structures, with a value for each temperature. The spread is the range of the methods' logarithms. rev-vdW-DF2 and optB88-vdW are close kin, so their agreement shows little. Gases are ideal, with their translation, rigid rotation, symmetry number and spin. Estimated vibrations come from a rule of ours, which turns a gas's rigid motions into soft vibrations and is fitted to calculated ones, so their prefactors are only typical ones. On 919 calculated states, most of them outside that fit, it misses the free energy's thermal part by 12% on average (about 13-fold in a rate at 280 °C), and by far more with bulky ligands, so it's shifted to match a like calculated state where there is one. For a bulky precursor that is bonded or reacting on an insulator's layer, that shift instead comes from fits of ours to how tightly its structure is held, made on about 4,000 calculated states. With each face left out in turn, they miss those states' thermal part by 5% on average (about threefold in a rate at 250 °C). They're less sure in the most crowded states, and at a top that is no saddle. On a conductor's layer the same fits are used, and are less sure, since they were made on insulators. They're corrected there by half of their mean miss on the clean face, for that precursor or else for others. Every site is taken to cover 0.2 nm², to match the calculated one, to ignore its neighbours and to trap each molecule that strikes it while it's empty. Desorption follows from that by detailed balance. “At once” marks a constant over kT/h, about 10¹³ s⁻¹, where this theory fails and no spread is given. A reaction's rate is how fast an unreacted site is converted for good, if that were its only reaction. A product can fall back until its by-product leaves, or until a further step uses it up, which is assumed to take a second. Only the time that a site spends unreacted is counted, so a rate can exceed that step's. An H atom that splits off an arriving molecule on a metal is assumed not to return. The rate includes the wait for a molecule, so it can't exceed the collisions, and methods that all reach that limit may still differ on the barrier. Tunnelling, other conformers and a weakly bound molecule's free gliding are left out, so the spread isn't the whole error. These are single steps on an ideal face, and not rates of growth."}, "known_errors": ["This method's transition states missed our check against measurements: r²SCAN+rVV10 put 18 of 19, mostly of small molecules on silicon and metals, lower against the gas than experiments do, and was off by 0.38 eV on average (76% of their mean size, or 3.7 decades in a rate at 250 °C), and rev-vdW-DF2 by 0.30 eV (59%). A second check judged r²SCAN+rVV10's mean errors by pass marks that we fixed beforehand. Its measurements are mostly of small molecules, and its desorptions mostly of weakly bound ones, near 200 K. The 55 free-energy barriers to desorption from metals were 22% off, mostly too high, which passes, but is no better than guessing one value for all (rev-vdW-DF2 was 30% off, mostly too low, and misses). Without Au and Ag r²SCAN+rVV10's error is 32%, which would miss. The 31 on bare oxides and graphite were 18% off, which passes (rev-vdW-DF2 was 29% off, and misses). The 20 prefactors of desorption were 1.5 decades off, mostly too high, which only just passes, but is no better than guessing one value for all. The 16 free-energy barriers to a first reaction on metals were 26% off, mostly too low, which misses (rev-vdW-DF2 was 26% off, mostly too low, and misses). The 14 free-energy barriers to a layer's decomposition on metals were 51% off, mostly too high, which misses, and is no better than guessing one value for all (rev-vdW-DF2 was 50% off, and misses). The worst was four times too high, in a perfect layer that left its fragments no free site, and 3 more layers gave no value. The 10 chances that a precursor reacts at a collision were 4.2 decades off, too high in 8, which misses, and is no better than guessing one value for all (rev-vdW-DF2 was 4.0 decades off, too high in 8, and misses). About half of those references are our estimates from the dose that saturates a face, whereas the calculation is for its best site. The 12 chances that H₂ or CH₄ reacts at a collision with a metal were 1.6 decades off, too high in 12, which passes (rev-vdW-DF2 was 1.0 decades off, too high in 10, and passes). The 43 full layers' densities were 27% off, which misses. On metals the outcome was right for 42 of 43 molecules that react on heating, and 18 of 27 that leave whole, which misses. Another 5 of its slowest cases hadn't ended. No rate was checked for a precursor of Mo, Ru or Hf, on a native oxide, or for any precursor on a layer.", "The layer is one packing in a small periodic cell, on an ideal slab, and a missing molecule repeats in every cell. A real layer has a range of gaps, and boundaries and dirt, and can spread aside to make room. A co-reactant can also change it, as by hydrolysing a silane's remaining ligands. So these numbers don't say whether a real film grows. No barrier in a layer has been checked against a measurement.", "Forty cases on layers were searched again, from another seed and with twice the effort. In r²SCAN+rVV10, 76 bound states moved by 0.06 eV on average (5% of the binding), and three were lower by 0.2 to 0.9 eV. 126 reactions' tops moved by 0.15 eV (13% of their mean distance from the gas's level): 12 were lower by 0.2 to 1.3 eV, and 14 higher by 0.2 to 1.0. So the fastest rate at 250 °C moved over a hundredfold on 17 of 75 faces. Both searches share their potentials and their rules for sites, and can miss the same path.", "Outside the rates, energies are electronic ones, extrapolated to no smearing, with no zero-point, thermal or entropy terms and no spin–orbit coupling. They hold for this slab and coverage, and the slab's size wasn't varied for this case.", "These are calculated steps on ideal slabs, and no forecast of whether or where a film grows, even where the methods agree. A rule that we built on such steps called 22 of 50 published cases of selective deposition rightly (44%), where always saying “no selectivity” gets 25."], "on_the_full_layer": {"the_layer_alone": {"room_above_the_roomiest_site_Å": 3.1, "work_function_eV": 3.84, "dipole_e_Å": 0.99}, "binding": {"value": {"quantity": "adsorption energy of the whole precursor, which is negative where it binds", "eV": {"r²SCAN+rVV10": -1.0, "optB88-vdW": -1.02, "rev-vdW-DF2": -0.8}, "agreement": "The slab's 3 methods with dispersion agree on the sign, and span 0.22 eV, or 22% of r²SCAN+rVV10's value."}, "held_by": "no bond or hydrogen bond, going by distances", "shortest_distances_Å": {"its H to an inhibitor's O": 2.35}, "height_of_its_Hf_above_the_undisturbed_layer's_highest_heavy_atom_Å": 3.6, "bader_charge_of_the_bound_molecule_e": 0.0}, "reactions": [{"sort": "scission of one of its C–H bonds", "equation": "HfCp(NMe₂)₃ → C₁₁H₂₂HfN₃* + H*, by C–H scission", "outcome": "DFT converged a saddle. On the way in between the inhibitors, the potential found no hump that lay above both its own top of the reaction and a level 1.1 eV under the gas.", "doubts": ["Some of these results are doubtful; see the notes after them."], "values": [{"quantity": "energy of the saddle, from the layer and the gas apart", "eV": {"r²SCAN+rVV10": -0.07, "optB88-vdW": 0.08, "rev-vdW-DF2": 0.19}, "agreement": "The slab's 3 methods with dispersion disagree on the sign, and span 0.26 eV, about a value near zero."}, {"quantity": "barrier, from the bound precursor to the saddle", "eV": {"r²SCAN+rVV10": 0.92, "optB88-vdW": 1.09, "rev-vdW-DF2": 0.99}, "agreement": "The slab's 3 methods with dispersion span 0.17 eV, or 18% of r²SCAN+rVV10's value."}, {"quantity": "that top less the same reaction's on the clean face, each from its own reactants apart, in its own cell and at its own best site, which needn't be the same one", "eV": {"r²SCAN+rVV10": 3.88, "optB88-vdW": 3.05, "rev-vdW-DF2": 3.52}, "agreement": "The slab's 3 methods with dispersion agree on the sign, and span 0.83 eV, or 21% of r²SCAN+rVV10's value."}, {"quantity": "reaction energy with all the products on the surface, from the layer and the gas apart", "eV": {"r²SCAN+rVV10": -0.68, "optB88-vdW": -0.61, "rev-vdW-DF2": -0.47}, "agreement": "The slab's 3 methods with dispersion agree on the sign, and span 0.21 eV, or 31% of r²SCAN+rVV10's value."}], "states": [{"state": "the reaction's top", "energy_eV": -0.07, "lengths_Å": {"C146–H152": 1.78, "H152–W74": 1.93, "C146–W74": 3.3}, "height_of_its_Hf_above_the_undisturbed_layer's_highest_heavy_atom_Å": 3.3, "bonded_neighbours_Å": {"W74": "H152 1.93, 10 W at 2.63 to 3.20", "C146": "H151 1.08, H150 1.09, N145 1.35", "H152": "W74 1.93, W78 2.13"}, "bader_charges_e": {"W74": 0.14, "C146": 0.47, "H152": -0.3}, "work_function_eV": 2.9, "dipole_e_Å": 1.76}, {"state": "the products on the surface", "energy_eV": -0.68, "lengths_Å": {"C146–H152": 3.02, "H152–W74": 2.01, "C146–W74": 4.53}, "height_of_its_Hf_above_the_undisturbed_layer's_highest_heavy_atom_Å": 3.6, "bonded_neighbours_Å": {"W74": "H152 2.01, 10 W at 2.64 to 3.19", "C146": "H150 1.08, H151 1.08, N145 1.29", "H152": "W78 1.87, W74 2.01, W77 2.05"}, "bader_charges_e": {"W74": 0.11, "C146": 0.68, "H152": -0.49}, "work_function_eV": 2.48, "dipole_e_Å": 2.1}], "notes_on_the_results": {"doubts": ["Its saddle wasn't followed down to the reactants and the products.", "Its product has a HfC₁₁H₂₂N₃ with no bond to the face or the layer. Whether that would stay wasn't calculated."]}}, {"sort": "scission of its Hf–NMe₂ bond", "equation": "HfCp(NMe₂)₃ → Hf(C₅H₅)(NMe₂)₂* + NMe₂*"}, {"sort": "an attack at the O that anchors the inhibitor, with a ligand going to the face's W", "equation": "[C₇H₅O]* + HfCp(NMe₂)₃ → NMe₂* + [C₇H₅O]Hf(C₅H₅)(NMe₂)₂*", "outcome": "DFT converged a saddle, which in the learned potential leads from the whole precursor to the products. On the way in between the inhibitors, the potential found no hump that lay above both its own top of the reaction and a level 1.1 eV under the gas.", "values": [{"quantity": "energy of the saddle, from the layer and the gas apart", "eV": {"r²SCAN+rVV10": 0.72, "optB88-vdW": 0.77, "rev-vdW-DF2": 1.02}, "agreement": "The slab's 3 methods with dispersion agree on the sign, and span 0.30 eV, or 42% of r²SCAN+rVV10's value."}, {"quantity": "barrier, from the bound precursor to the saddle", "eV": {"r²SCAN+rVV10": 1.71, "optB88-vdW": 1.78, "rev-vdW-DF2": 1.82}, "agreement": "The slab's 3 methods with dispersion span 0.11 eV, or 6% of r²SCAN+rVV10's value."}, {"quantity": "reaction energy with all the products on the surface, from the layer and the gas apart", "eV": {"r²SCAN+rVV10": -1.1, "optB88-vdW": -1.07, "rev-vdW-DF2": -0.84}, "agreement": "The slab's 3 methods with dispersion agree on the sign, and span 0.26 eV, or 24% of r²SCAN+rVV10's value."}], "states": [{"state": "the reaction's top", "energy_eV": 0.72, "lengths_Å": {"Hf124–O85": 2.41, "Hf124–N136": 2.41, "N136–W67": 2.71}, "height_of_its_Hf_above_the_undisturbed_layer's_highest_heavy_atom_Å": 1.9, "bonded_neighbours_Å": {"W67": "10 W at 2.63 to 3.26", "O85": "C86 1.39, W66 2.17, Hf124 2.41", "Hf124": "N154 2.06, N145 2.13, N136 2.41, H143 2.12, O85 2.41, C126 2.54, C129 2.55, C127 2.56, C137 2.56, C128 2.57, C125 2.58", "N136": "C137 1.45, C135 1.47, Hf124 2.41"}, "bader_charges_e": {"W67": 0.26, "O85": -1.21, "Hf124": 2.38, "N136": -1.16}, "work_function_eV": 3.69, "dipole_e_Å": 1.11}, {"state": "the products on the surface", "energy_eV": -1.1, "lengths_Å": {"Hf124–O85": 2.0, "Hf124–N136": 5.62, "N136–W67": 2.02}, "height_of_its_Hf_above_the_undisturbed_layer's_highest_heavy_atom_Å": 2.7, "bonded_neighbours_Å": {"W67": "N136 2.02, 10 W at 2.70 to 3.27", "O85": "C86 1.33, Hf124 2.00", "Hf124": "O85 2.00, N145 2.02, N154 2.03, C129 2.47, C128 2.49, C125 2.52, C127 2.53, C126 2.55", "N136": "C135 1.45, C137 1.45, W67 2.02"}, "bader_charges_e": {"W67": 0.48, "O85": -1.29, "Hf124": 2.39, "N136": -1.14}, "work_function_eV": 3.13, "dipole_e_Å": 1.57}]}], "not_searched": ["The clean face's reaction HfCp(NMe₂)₃ → Hf(NMe₂)₃* + C₅H₅* wasn't searched here."], "rates": {"celsius": [150, 250, 350], "gas_pressure_Pa": 10, "log10_collisions_with_a_site_per_second": [4.1, 4.1, 4.0], "the_whole_molecule": {"vibrations": "estimated", "entropy_of_adsorption_J_per_mol_K_at_250_C_and_1_bar": -215, "desorption": {"log10_prefactor_per_second_at_250_C": 19.1, "arrhenius_activation_energy_eV_at_250_C": {"r²SCAN+rVV10": 0.88, "rev-vdW-DF2": 0.69, "optB88-vdW": 0.9}, "log10_rate_constant_per_second": {"r²SCAN+rVV10": [8.6, 10.6, 12.0], "rev-vdW-DF2": [10.9, 12.5, "at once"], "optB88-vdW": [8.3, 10.4, 11.8], "spread": [2.6, 2.1, null]}}, "log10_share_of_sites_taken_if_it_did_not_react": {"r²SCAN+rVV10": [-4.5, -6.5, -7.9], "rev-vdW-DF2": [-6.7, -8.4, -9.5], "optB88-vdW": [-4.2, -6.3, -7.8], "spread": [2.5, 2.1, 1.7]}}, "reactions": [{"equation": "HfCp(NMe₂)₃ → C₁₁H₂₂HfN₃* + H*, by C–H scission", "note": "By r²SCAN+rVV10 at 150 °C its H could return within a second, so its rate holds only if that H is carried off.", "vibrations": "estimated", "over_its_transition_state_from_the_bound_molecule": {"log10_prefactor_per_second_at_250_C": 11.7, "arrhenius_activation_energy_eV_at_250_C": {"r²SCAN+rVV10": 0.72, "rev-vdW-DF2": 0.79, "optB88-vdW": 0.89}, "log10_rate_constant_per_second": {"r²SCAN+rVV10": [3.1, 4.7, 5.9], "rev-vdW-DF2": [2.3, 4.1, 5.3], "optB88-vdW": [1.1, 3.1, 4.5], "spread": [2.0, 1.6, 1.4]}}, "log10_reverse_rate_constant_per_second": {"r²SCAN+rVV10": [5.1, 6.5, 7.5], "rev-vdW-DF2": [4.5, 6.0, 7.1], "optB88-vdW": [4.0, 5.7, 6.8], "spread": [1.1, 0.8, 0.7]}, "log10_chance_that_a_colliding_molecule_reacts_before_it_leaves": {"r²SCAN+rVV10": [-5.5, -5.9, -6.1], "rev-vdW-DF2": [-8.6, -8.4, -8.2], "optB88-vdW": [-7.2, -7.3, -7.3], "spread": [3.1, 2.5, 2.1]}, "log10_rate_per_site_per_second_if_it_were_the_only_reaction": {"r²SCAN+rVV10": [-1.3, -1.8, -2.1], "rev-vdW-DF2": [-4.5, -4.3, -4.2], "optB88-vdW": [-3.1, -3.2, -3.3], "spread": [3.2, 2.5, 2.1]}}, {"equation": "HfCp(NMe₂)₃ → Hf(C₅H₅)(NMe₂)₂* + NMe₂*"}, {"equation": "[C₇H₅O]* + HfCp(NMe₂)₃ → NMe₂* + [C₇H₅O]Hf(C₅H₅)(NMe₂)₂*, where the inhibitor's group is in square brackets", "vibrations": "estimated", "over_its_transition_state_from_the_bound_molecule": {"log10_prefactor_per_second_at_250_C": 9.0, "log10_rate_constant_per_second": {"r²SCAN+rVV10": [-10.3, -6.6, -4.1], "rev-vdW-DF2": [-11.6, -7.7, -5.0], "optB88-vdW": [-11.2, -7.3, -4.7], "spread": [1.3, 1.1, 0.9]}}, "log10_rate_per_site_per_second_if_it_were_the_only_reaction": {"r²SCAN+rVV10": [-14.8, -13.2, -12.1], "rev-vdW-DF2": [-18.3, -16.1, -14.5], "optB88-vdW": [-15.4, -13.7, -12.5], "spread": [3.5, 2.9, 2.4]}}]}}, "on_the_layer_with_one_molecule_missing": {"the_layer_alone": {"room_above_the_roomiest_site_Å": 4.3, "work_function_eV": 4.11, "dipole_e_Å": 0.76}, "binding": {"value": {"quantity": "adsorption energy of the whole precursor, which is negative where it binds", "eV": {"r²SCAN+rVV10": -2.37, "optB88-vdW": -1.97, "rev-vdW-DF2": -2.02}, "agreement": "The slab's 3 methods with dispersion agree on the sign, and span 0.40 eV, or 17% of r²SCAN+rVV10's value."}, "held_by": "bonding of its C to the face's W", "shortest_distances_Å": {"its C to the face's W": 2.13}, "height_of_its_Hf_above_the_undisturbed_layer's_highest_heavy_atom_Å": 2.2, "bader_charge_of_the_bound_molecule_e": -0.94}, "reactions": [{"sort": "scission of one of its C–H bonds", "equation": "HfCp(NMe₂)₃ → C₁₁H₂₂HfN₃* + H*, by C–H scission", "outcome": "DFT converged a saddle. On the way in between the inhibitors, the potential found no hump that lay above both its own top of the reaction and a level 1.1 eV under the gas.", "doubts": ["Some of these results are doubtful; see the notes after them."], "values": [{"quantity": "energy of the saddle, from the layer and the gas apart", "eV": {"r²SCAN+rVV10": -1.8, "optB88-vdW": -1.53, "rev-vdW-DF2": -1.55}, "agreement": "The slab's 3 methods with dispersion agree on the sign, and span 0.27 eV, or 15% of r²SCAN+rVV10's value."}, {"quantity": "barrier, from the bound precursor to the saddle", "eV": {"r²SCAN+rVV10": 0.58, "optB88-vdW": 0.43, "rev-vdW-DF2": 0.47}, "agreement": "The slab's 3 methods with dispersion span 0.15 eV, or 26% of r²SCAN+rVV10's value."}, {"quantity": "that top less the same reaction's on the clean face, each from its own reactants apart, in its own cell and at its own best site, which needn't be the same one", "eV": {"r²SCAN+rVV10": 2.15, "optB88-vdW": 1.44, "rev-vdW-DF2": 1.78}, "agreement": "The slab's 3 methods with dispersion agree on the sign, and span 0.71 eV, or 33% of r²SCAN+rVV10's value."}, {"quantity": "reaction energy with all the products on the surface, from the layer and the gas apart", "eV": {"r²SCAN+rVV10": -2.95, "optB88-vdW": -2.43, "rev-vdW-DF2": -2.49}, "agreement": "The slab's 3 methods with dispersion agree on the sign, and span 0.52 eV, or 18% of r²SCAN+rVV10's value."}], "states": [{"state": "the reaction's top", "energy_eV": -1.8, "lengths_Å": {"C112–H117": 1.54, "H117–W70": 1.83, "C112–W70": 2.31}, "height_of_its_Hf_above_the_undisturbed_layer's_highest_heavy_atom_Å": 2.1, "bonded_neighbours_Å": {"W70": "H117 1.83, C112 2.31, C113 2.47, 10 W at 2.71 to 3.24", "C112": "C116 1.49, C113 1.50, Hf111 2.24, W70 2.31", "H117": "W70 1.83"}, "bader_charges_e": {"W70": 0.38, "C112": -0.56, "H117": -0.15}, "work_function_eV": 3.3, "dipole_e_Å": 1.43}, {"state": "the products on the surface", "energy_eV": -2.95, "lengths_Å": {"C112–H117": 2.99, "H117–W70": 1.87, "C112–W70": 2.19}, "height_of_its_Hf_above_the_undisturbed_layer's_highest_heavy_atom_Å": 1.5, "bonded_neighbours_Å": {"W70": "H117 1.87, C112 2.19, 10 W at 2.68 to 3.21", "C112": "C116 1.52, C113 1.53, W70 2.19, W65 2.45, W69 2.50, Hf111 2.27", "H117": "W70 1.87, W75 2.00, W79 2.06"}, "bader_charges_e": {"W70": 0.48, "C112": -0.79, "H117": -0.47}, "work_function_eV": 3.43, "dipole_e_Å": 1.32}], "positions_Å": {"the reaction's top": "W64 2.38 3.95 12.80; W65 2.05 6.62 12.61; W69 4.83 4.93 12.60; W70 4.66 7.64 12.81; Hf111 4.58 7.95 17.12; C112 4.14 7.28 15.03; C113 4.76 5.98 14.63; C114 3.69 4.89 14.64; C115 2.39 5.62 14.67; C116 2.69 7.08 14.76; H117 4.50 8.61 14.35; H118 5.71 5.72 15.11; H119 3.85 4.10 15.37; H120 1.58 5.23 15.28; H121 1.96 7.72 15.26; C122 7.32 9.38 18.00; N123 6.56 8.30 17.41; C124 7.43 7.18 17.09; H125 8.08 9.76 17.31; H126 6.66 10.21 18.27; H127 7.83 9.05 18.91; H128 6.86 6.35 16.66; H129 8.20 7.46 16.35; H130 7.95 6.79 17.98; C131 4.93 5.29 18.72; N132 4.04 6.24 18.07; C133 2.67 5.77 18.11; H134 5.95 5.67 18.74; H135 4.62 5.10 19.75; H136 4.93 4.32 18.19; H137 2.01 6.44 17.56; H138 2.58 4.77 17.66; H139 2.30 5.70 19.14; C140 3.82 10.81 17.60; N141 3.29 9.46 17.45; C142 1.85 9.46 17.58; H143 3.30 11.51 16.94; H144 3.72 11.17 18.63; H145 4.88 10.85 17.33; H146 1.44 8.45 17.49; H147 1.38 10.07 16.79; H148 1.53 9.86 18.55"}, "notes_on_the_results": {"doubts": ["Its saddle wasn't followed down to the reactants and the products."]}}], "not_searched": ["No further reaction was searched, since in the learned potential the precursor reacts freely with the face itself."], "rates": {"celsius": [150, 250, 350], "gas_pressure_Pa": 10, "log10_collisions_with_a_site_per_second": [4.1, 4.1, 4.0], "the_whole_molecule": {"vibrations": "estimated", "entropy_of_adsorption_J_per_mol_K_at_250_C_and_1_bar": -226, "desorption": {"log10_prefactor_per_second_at_250_C": 19.7, "arrhenius_activation_energy_eV_at_250_C": {"r²SCAN+rVV10": 2.41, "rev-vdW-DF2": 2.06, "optB88-vdW": 2.0}, "log10_rate_constant_per_second": {"r²SCAN+rVV10": [-9.0, -3.5, 0.2], "rev-vdW-DF2": [-4.8, -0.1, 3.0], "optB88-vdW": [-4.2, 0.4, 3.5], "spread": [4.8, 3.9, 3.3]}}, "log10_share_of_sites_taken_if_it_did_not_react": {"r²SCAN+rVV10": [0.0, 0.0, 0.0], "rev-vdW-DF2": [0.0, 0.0, 0.0], "optB88-vdW": [0.0, 0.0, -0.1], "spread": [0.0, 0.0, 0.1]}}, "reactions": [{"equation": "HfCp(NMe₂)₃ → C₁₁H₂₂HfN₃* + H*, by C–H scission", "vibrations": "estimated", "over_its_transition_state_from_the_bound_molecule": {"log10_prefactor_per_second_at_250_C": 12.6, "arrhenius_activation_energy_eV_at_250_C": {"r²SCAN+rVV10": 0.54, "rev-vdW-DF2": 0.43, "optB88-vdW": 0.39}, "log10_rate_constant_per_second": {"r²SCAN+rVV10": [6.3, 7.5, 8.3], "rev-vdW-DF2": [7.5, 8.5, 9.2], "optB88-vdW": [8.0, 8.9, 9.5], "spread": [1.7, 1.4, 1.2]}}, "log10_reverse_rate_constant_per_second": {"r²SCAN+rVV10": [-0.3, 2.4, 4.2], "rev-vdW-DF2": [2.2, 4.4, 6.0], "optB88-vdW": [2.7, 4.8, 6.3], "spread": [3.0, 2.4, 2.1]}, "log10_chance_that_a_colliding_molecule_reacts_before_it_leaves": {"r²SCAN+rVV10": [0.0, 0.0, 0.0], "rev-vdW-DF2": [0.0, 0.0, 0.0], "optB88-vdW": [0.0, 0.0, 0.0], "spread": [0.0, 0.0, 0.0]}, "log10_rate_per_site_per_second": {"r²SCAN+rVV10": [4.1, 4.1, 4.0], "rev-vdW-DF2": [4.1, 4.1, 4.0], "optB88-vdW": [4.1, 4.1, 4.0], "spread": [0.0, 0.0, 0.0]}}]}}, "run_times": ["annealing of the layer with the learned potential PET-MAD and D3(BJ), 2 runs (110 to 123 atoms): 263 to 274 s each on 16 vCPUs (Intel Xeon).", "search for the precursor's poses on the layer with the learned potential PET-MAD and D3(BJ), 2 runs (148 to 161 atoms): 609 to 651 s each on 16 vCPUs (AMD EPYC).", "search for the precursor's reaction in the layer with the learned potential PET-MAD and D3(BJ), 4 runs (148 to 161 atoms): 1,481 to 3,135 s each on 16 vCPUs (AMD EPYC).", "r²SCAN+rVV10 relaxation of a molecule in the DFT code, with the learned potential PET-MAD choosing the steps (38 atoms): 79 s on 16 vCPUs (AMD EPYC).", "r²SCAN+rVV10 single point of a molecule in the DFT code, with a search for lower electronic states (38 atoms): 49 s on 16 vCPUs (AMD EPYC).", "r²SCAN+rVV10 relaxation, with the learned potential PET-MAD choosing the steps, 13 runs (110 to 161 atoms): 58 to 1,910 s each on 16 vCPUs (AMD EPYC, Intel Xeon).", "anneals by molecular dynamics, and relaxations with a learned potential, and not DFT, 6 runs (148 to 161 atoms): 66 to 212 s each on one shared H100.", "r²SCAN+rVV10 single point, with a search for lower electronic states, 11 runs (110 to 161 atoms): 896 to 4,566 s each on 16 vCPUs (AMD EPYC, Intel Xeon).", "r²SCAN+rVV10 search for a saddle in the DFT code, with the learned potential PET-MAD choosing the steps, 5 runs (148 to 161 atoms): 466 to 3,350 s each on 16 vCPUs (AMD EPYC, Intel Xeon).", "r²SCAN+rVV10 held relaxation, with the learned potential PET-MAD choosing the steps (161 atoms): 1,728 s on 16 vCPUs (Intel Xeon).", "rev-vdW-DF2 single point, with a search for lower electronic states, 11 runs (110 to 161 atoms): 364 to 2,040 s each on 16 vCPUs (AMD EPYC, Intel Xeon).", "optB88-vdW single point, with a search for lower electronic states, 11 runs (110 to 161 atoms): 460 to 2,371 s each on 16 vCPUs (AMD EPYC, Intel Xeon).", "rev-vdW-DF2 single point of a molecule in the DFT code, with a search for lower electronic states (38 atoms): 27 s on 16 vCPUs (AMD EPYC).", "optB88-vdW single point of a molecule in the DFT code, with a search for lower electronic states (38 atoms): 33 s on 16 vCPUs (AMD EPYC)."]}